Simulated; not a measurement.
{"formula": "ScPd9Te2", "space_group": "P4/mmm", "property": "Bader charges", "method": {"name": "r²SCAN, with Bader's analysis of the density", "program": "our DFT code", "known_error": "In our tests on over 100 crystals, our DFT code's and VASP's mean charges of an element differed by 0.01 e in the median, and by about 0.3 e at most, in perchlorates, where our DFT code's match a calculation with all the electrons."}, "notes": ["Sites are numbered by element in the order of the structure's list, and are given only where an element's atoms differ by 0.05 e or more.", "A Bader charge is not an oxidation state: in a salt it's usually smaller, and in an alloy it also counts how the atoms share the space.", "Our own script averages the atoms' charges, and gives any maximum of the density on a bond between two like atoms of a non-metal or metalloid to those atoms.", "Electrons between the atoms, as in an electride, count as an atom's unless the density has a maximum there.", "The values leave out spin–orbit coupling."], "structure": {"cell": {"a": 4.018, "c": 12.193}, "sites": [["Sc", "1a", 0, 0, 0], ["Pd", "1c", 0.5, 0.5, 0], ["Pd", "2e", 0, 0.5, 0.5], ["Pd", "2h", 0.5, 0.5, 0.3307], ["Pd", "4i", 0, 0.5, 0.1602], ["Te", "2g", 0, 0, 0.3318]], "relaxed_in": "r²SCAN", "starting_structure": "a calculated one from the Alexandria database"}, "values": {"mean_charges_e": {"Sc": 1.67, "Pd": -0.25, "Te": 0.29}, "charges_of_unlike_sites_e": {"Pd1": -0.49, "Pd2": -0.11, "Pd3": -0.11, "Pd4": -0.34}, "mean_basin_volumes_Å3": {"Sc": 9.9, "Pd": 16.5, "Te": 19.3}}, "ground_state": {"method": "r²SCAN", "program": "our DFT code", "energy_above_hull_meV_per_atom": 82, "magnetic_order": "none"}, "run_times": {"this_property": ["Our DFT code, r²SCAN single point with Bader charges (12 atoms, 432 k-points): 39 s on 4 vCPUs (Intel Xeon)."]}}